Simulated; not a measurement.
{"formula": "Nb5Ga3", "space_group": "I4/mcm", "property": "relaxed structure and ground state", "method": {"name": "RPBE", "program": "dft", "in_general": "The crystal is relaxed with density functional theory in a plane-wave PAW code, using RPBE, a GGA functional, with spin. DFT starts from a learned potential's guess (PET-MAD or PET-OMat) where that lies near the starting structure, and from the starting structure too where the guess goes far. A few collinear magnetic orders are tried wherever a moment survives, and the relaxation keeps the starting symmetry unless such an order lowers it. All this is at 0 K, for perfectly ordered crystals, without zero-point energy, spin–orbit coupling, a Hubbard U or long-range dispersion forces."}, "values": {"volume_Å3_per_atom": 17.34, "density_g_per_cm3": 8.07, "formation_energy_eV_per_atom": -0.321, "band_gap_eV": 0.0, "magnetic_order": "none"}, "structure": {"cell": {"a": 10.419, "c": 5.111}, "sites": [["Nb", "4b", 0, 0.5, 0.25], ["Nb", "16k", 0.0757, 0.2214, 0], ["Ga", "4a", 0, 0, 0.25], ["Ga", "8h", 0.1655, 0.6655, 0]], "relaxed_in": "RPBE", "starting_structure": "a calculated one from the Alexandria database", "before_relaxation": {"space_group": "I4/mcm", "cell": {"a": 10.311, "c": 5.068}, "sites": [["Nb", "4b", 0, 0.5, 0.25], ["Nb", "16k", 0.0754, 0.2207, 0], ["Ga", "4a", 0, 0, 0.25], ["Ga", "8h", 0.1652, 0.6652, 0]]}}, "notes_on_the_results": {"notes": ["Relaxed Nb₅Ga₃: space group I4/mcm, 16 atoms in the primitive cell, 17.34 Å³ per atom, 8.07 g/cm³", "Neighbours: Nb1 has 10 Nb (2 at 2.56 and 8 at 3.27 Å) and 4 Ga at 2.75 Å. Nb2 has 6 Ga at 2.75 to 2.97 Å and 9 Nb at 2.99 to 3.45 Å. Ga1 has 2 Ga at 2.56 Å and 8 Nb at 2.75 Å. Ga2 has 10 Nb at 2.75 to 2.97 Å.", "Formation energy: −0.321 eV per atom, from bcc Nb (space group Im-3m) and α-Ga (space group Cmce).", "Magnetism: no moments. No lower state came from starting with parallel or opposed spins.", "Band gap (RPBE): none, so it is a metal. The density of states at the Fermi level, averaged over about 0.1 eV, is 0.62 per eV per atom."]}, "run_times": {"this_calculation": ["The learned potential PET-MAD, first guess at the structure, which DFT may not use (16 atoms): 9 s on 4 vCPUs (Intel Xeon).", "RPBE single point, 9 runs (16 atoms): from 8 s (160 k-points, light settings) to 23 s (160 k-points, spin-polarised, light settings) on 4 vCPUs (AMD EPYC), summing to 2.3 min.", "RPBE single point, 2 runs (32 atoms, 80 k-points, spin-polarised, light settings): 13 to 25 s each on 16 vCPUs (AMD EPYC).", "RPBE relaxation (16 atoms, 160 k-points, 6 steps): 20 s on 16 vCPUs (AMD EPYC).", "RPBE single point with band energies (16 atoms, 160 k-points, bands at 129 k-points): 9 s on 16 vCPUs (AMD EPYC).", "Together these used 28 vCPU-minutes."]}}